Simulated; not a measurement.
{"formula": "SrAg2AsS4", "space_group": "I222", "property": "relaxed structure and formation energy", "method": {"name": "r²SCAN", "program": "dft", "known_error": "On compounds other than oxides and halides in our tests, it missed measured formation enthalpies by 0.06 eV per atom and volumes by 1.6% on average. Its competing phases and elements may have used any of our builds. Put on one zero, their energies agreed within 0.13 meV per atom in nine of ten, but about one magnetic run in fifty ended in another state."}, "notes": ["A learned potential took the relaxation's first steps, and DFT finished it. No distortion of lower symmetry was looked for, except any that an order of spins or orbitals brings, so the crystal may be unstable against one.", "In our tests the cohesive energies of 22 transition metals missed by 0.4 eV per atom on average, and a compound carries its elements' errors in proportion.", "Our list of phases has no other structure of this formula, so none was compared."], "caution": "Some of these results are doubtful; see the notes after them.", "structure": {"cell": {"a": 6.804, "b": 7.041, "c": 7.74}, "sites": [["Ag", "4i", 0, 0, 0.304], ["Sr", "2b", 0.5, 0, 0], ["As", "2d", 0, 0.5, 0], ["S", "8k", 0.196, 0.3066, 0.1734]], "relaxed_in": "r²SCAN", "before_relaxation": {"source": "a calculated one from the Alexandria database", "space_group": "I222", "cell": {"a": 6.795, "b": 7.13, "c": 7.798}, "sites": [["Ag", "4i", 0, 0, 0.3025], ["Sr", "2b", 0.5, 0, 0], ["As", "2d", 0, 0.5, 0], ["S", "8k", 0.1951, 0.3067, 0.1775]]}}, "values": {"formation_energy_eV_per_atom": -0.638, "energy_above_hull_meV_per_atom": 104, "cohesive_energy_eV_per_atom": 3.42, "band_gap_eV": 0.0, "states_at_fermi_level_per_eV_per_atom": 0.07, "unenhanced_sommerfeld_coefficient_mJ_per_K2_per_mol_of_atoms": 0.16, "density_g_per_cm3": 4.54, "volume_Å3_per_atom": 23.18, "magnetic_order": "antiferromagnetic", "kind_of_order_is_decided_in_this_method": true, "net_moment_μB_per_formula_unit": 0.0, "dimensions_of_bonding": 3, "is_polar": false, "nearest_neighbours_Å": {"As–S": 2.33, "Ag–S": 2.48, "Sr–S": 3.17}, "neighbours": {"Ag": "4 S (2 at 2.48 and 2 at 2.73 Å) and 1 Ag at 3.03 Å [AgS₄, with angles of 90, 93, 137 and 172°]", "Sr": "8 S (4 at 3.17 and 4 at 3.28 Å) [SrS₈ triangular dodecahedron]", "As": "4 S at 2.33 Å [AsS₄ tetrahedron]", "S": "1 As at 2.33 Å, 2 Ag at 2.48 and 2.73 Å and 2 Sr at 3.17 and 3.28 Å"}, "shortest_distances_of_other_pairs_Å": {"Ag–Sr": 3.83}, "lowest_mixture_of_other_formulas": [{"formula": "Ag7AsS6", "space_group": "P2_13", "share_of_atoms": 0.477, "formation_energy_eV_per_atom": -0.151, "structure_is_from": "the Materials Project"}, {"formula": "SrAsS3", "space_group": "P2_1/c", "share_of_atoms": 0.284, "formation_energy_eV_per_atom": -1.101, "structure_is_by_analogy": true}, {"formula": "Sr9As4S15", "space_group": "R3m", "share_of_atoms": 0.212, "formation_energy_eV_per_atom": -1.664, "structure_is_by_analogy": true}, {"formula": "Ag3AsS3", "space_group": "C2/c", "share_of_atoms": 0.026, "formation_energy_eV_per_atom": -0.17, "structure_is_from": "the Materials Project"}], "energy_above_that_mixture_meV_per_atom": 104}, "notes_on_the_results": {"notes": ["The hull is built from a list of measured and predicted phases of these elements, in the same method. Most of those were relaxed by a learned potential and then loosely by DFT, which in a few left the potential's cell as it was. Unlike the crystal, the competing phases and elements weren't searched for opposed orders of spins that no one atom holds, which could lower some of them.", "The states at the Fermi level are averaged over about 0.1 eV. Its bands overlap so little that this average may be what gives it most of them, so they and the Sommerfeld coefficient are only rough.", "Through its 4 S, Ag shares edges with 4 Sr, and corners with 4 Ag (Ag–S–Ag 145°) and 4 As. Through its 8 S, Sr shares edges with 8 Ag and 2 As, and corners with 8 Sr and 4 As. Through its 4 S, As shares edges with 2 Sr, and corners with 8 Ag and 4 Sr.", "The formation energy is relative to fcc Ag, fcc Sr (ferromagnetic in r²SCAN, unlike the real metal; the moments lower that metal by about 8 meV per Sr atom), black As (not its usual form) and orthorhombic S₈.", "Each spin is spread over several atoms or lies between them. The spin density's absolute value adds up to 0.94 μB per formula unit, and the moments within atomic spheres, without their signs, to 0.56. The state that counts as parallel spins has a net moment of 0.92 μB per formula unit. DFT often gives a metal weak moments that the real one lacks, so this one's may not be real.", "It has no gap, as the valence and conduction bands overlap, by at least 0.04 eV.", "Its bands, in r²SCAN, touch or overlap only slightly, and that functional can close a real gap.", "In a separate calculation of its elastic constants at 0 K, a strain lowered the structure's energy, so it came out mechanically unstable. These values are for it undistorted. That separate calculation had parallel spins, on the nearly identical structure to which they relax."]}, "run_times": {"relaxation_and_ground_state": ["The learned potential PET-MAD, first guess at the structure, which DFT may not use (8 atoms): 20 s on 4 vCPUs (AMD EPYC).", "r²SCAN single point, 7 runs (8 atoms): from 11 s (192 k-points, light settings) to 20 s (500 k-points) on 4 vCPUs (AMD EPYC), summing to 1.9 min.", "r²SCAN single point, 5 runs (spin-polarised): from 11 s (16 atoms, 96 k-points, light settings) to 17 s (8 atoms, 500 k-points) on 16 vCPUs, summing to 70 s.", "r²SCAN relaxation, 2 runs (8 atoms, 6×6×6 k-mesh, 5 steps): 8 s and 20 s (spin-polarised) on 16 vCPUs (AMD EPYC).", "r²SCAN single point, 17 runs (spin-polarised): from 11 s (8 atoms, 96 k-points, light settings) to 45 min (16 atoms, 256 k-points) on 4 vCPUs (Intel Xeon), summing to 78 min.", "r²SCAN single point with band energies (16 atoms, 256 k-points, bands at 202 k-points, spin-polarised): 2.0 min on 16 vCPUs (Intel Xeon).", "r²SCAN single point with band energies, 2 runs (16 atoms, 256 k-points, spin-polarised): 2.9 min (bands at 15 k-points) and 3.2 min (bands at 31 k-points) on 4 vCPUs (Intel Xeon).", "Together these used 6.7 vCPU-hours."]}}